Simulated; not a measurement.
{"fragment": "SiH4", "formula": "SiH4", "covered_by": "Si*, 12 in the cell, or 8.9 a nm²", "face": "Mo₃Si(110)", "about": "Part of a network of reactions for the thermal atomic layer deposition of Mo3Si on itself. The slab was cut from the crystal at rev-vdW-DF2's lattice (a = 4.891 Å), and is 6.7 Å thick, with its lowest 44% of atoms held and Si outermost. In rev-vdW-DF2 it had the lowest surface energy of 15 endings of 5 low-index faces that aren't polar, each in its smallest cell, at chemical potentials midway between those of the film's equilibria with its two neighbouring solids. In rev-vdW-DF2's tests of this slab with Cl, CO and an adatom, a finer k-mesh than the energies' moved an energy of adsorption by up to 0.008 eV (0.5%), a wider cell (where the site was the same) by 0.005 eV (0.3%), and more held layers by 0.05 eV (3.1%), where the percentages are of those energies' mean size.", "method": "Plane-wave PAW DFT in our DFT code. rev-vdW-DF2 made the structures and vibrations, from starts that learned potentials proposed, and r²SCAN+rVV10, optB88-vdW and RPBE are single points on those structures. optB88-vdW is close kin to rev-vdW-DF2, so their agreement shows little. RPBE has no dispersion, so it binds large fragments too weakly, to the slab and to each other. A star marks what is adsorbed. Energies are electronic, with no zero-point energy unless they say so. PET-MAD ran with D3 dispersion. The slab is Mo48Si24, with its lowest 32 atoms held, in a cell of 1.35 nm² by 25 Å, with a dipole correction. Its k-mesh is 2×2 shifted for structures and 3×3 shifted for energies, which are extrapolated from a Gaussian smearing of 0.2 eV. Each energy had a search for lower electronic states. rev-vdW-DF2's also tested for a magnet, and the other methods have spin only where it found one. In a bond or a structure the slab's atoms are marked (s) and the layer's (l), and z is from the slab's highest atom under the layer alone. Atoms count as bonded within 1.22 times the sum of their covalent radii plus 0.1 Å, and hollows of different stacking aren't told apart. Wavenumbers are with the slab held still, so by the reduced mass the stretch of a bond to one of its atoms is too low, by up to about half where that atom is much the lighter. The layer is held still too, so the stretch of a heavy atom's bond to one of its light atoms can be several times too low. The layer serves as the surface. Its atoms stay near their places in the lowest arrangement found in which all touch the slab, and none of the slab's moves by over about 1.8 Å. Each energy is taken against that layer alone. Whatever the equation names is added to the whole layer. Whether such a layer would form, or last at a process's temperature, isn't tested here.", "the_layer_alone_in_rev-vdW-DF2": {"copies_by_their_bonds": {"Si to 3 Mo and 2 Si": 6, "Si to 2 Mo and 2 Si": 4, "Si to 3 Mo and 1 Si": 2}, "contacts_of_bonding_length_between_copies": {"Si–Si": 9}}, "known_errors": ["Against 9 binding energies of H, O and small molecules on Ru, Rh and Ir, derived from measurements, the mean absolute error was 0.33 eV (29% of the mean size) in rev-vdW-DF2, 0.49 (43%) in r²SCAN+rVV10, 0.33 (29%) in optB88-vdW and 0.29 (25%) in RPBE. In rev-vdW-DF2, all of them were too strong. RPBE's error is mostly that of NH₃ and two alkanes, which it binds too weakly or not at all. In rev-vdW-DF2, 7 differences between them of over 0.2 eV (0.61 on average) were 25% off, and 100% had the right sign. So rev-vdW-DF2 missed our pass mark (0.2 eV and 25%, with differences under 50% off and 85% right in sign). Trends between faces are barely tested. No measured case had a halogen, a precursor or a large ligand, or was on Mo or a compound.", "That check is of clean faces. Among spectators only two values were checked, water's binding among O on Ru and CO's barrier to burning among O on Rh (with 0.44 of a layer, against the measured 0.5), and the mean absolute error was 0.18 eV (20% of the mean size) in rev-vdW-DF2, 0.33 (37%) in r²SCAN+rVV10, 0.18 (21%) in optB88-vdW and 0.27 (30%) in RPBE. These are too few for a pass.", "A lower arrangement may exist. A fragment that is no step's reactant has seldom had such a start.", "Of 161 random states and tops on covered faces, a search twice as long from another seed found one lower by over 0.1 eV for 29 (18%), by 1.12 eV at most, and only a higher one for 25. It found one for 1 of the 2 that had none.", "In 14 random cases with no spin in the narrower cells, VASP's r²SCAN+rVV10 gave the saddles' heights over their two ends within 0.008 eV of this program's on average (1.0% of their mean size), and 0.04 eV at worst."], "search": "The learned potential PET-MAD relaxed 32 starts, and then 16 changes to the lowest. The starts brought the free molecule down onto the layer, so a lower form may lie behind a barrier. Another learned potential relaxed the lowest again, with more starts. DFT relaxed 5 of the proposed structures.", "reaction": "SiH4(g) → SiH4*", "its_energy_eV": {"covered": {"rev-vdW-DF2": -0.28, "r²SCAN+rVV10": -0.27, "optB88-vdW": -0.34, "RPBE": 0.13, "range": "0.47 eV, 184% of their mean size (0.07 eV without RPBE)", "signs": "differ, but only by RPBE's"}, "clean": {"rev-vdW-DF2": -1.39, "r²SCAN+rVV10": -1.52, "optB88-vdW": -1.25, "RPBE": -0.84}}, "rise_from_the_clean_face_eV": {"rev-vdW-DF2": 1.11, "r²SCAN+rVV10": 1.25, "optB88-vdW": 0.91, "RPBE": 0.96, "range": "0.34 eV, 32% of their mean size (0.34 eV without RPBE)", "signs": "agree"}, "in_rev-vdW-DF2": {"bonded": "no bond to the slab", "bonded_on_the_clean_face": "Si to 2 Mo and 2 Si; H to 1 Mo (×2)", "bonds_to_the_slab_Å": "none, and the nearest contact is 3.22 Å", "own_bonds_Å": {"Si1–H2": 1.49, "Si1–H3": 1.49, "Si1–H4": 1.49, "Si1–H5": 1.49}, "bader_charge_e": -0.02, "bader_charges_e": {"Si1": 2.61, "H2": -0.66, "H3": -0.66, "H4": -0.65, "H5": -0.66}, "work_function_eV": {"the_layer_alone": 4.97, "with_it": 4.94}, "wavenumbers_cm-1": "34 46 69 78 132 151 871 876 879 938 938 2152 2159 2163 2176", "structure_Å": "Si1 0.00 0.00 3.73; H2 1.38 -0.32 3.24; H3 -0.39 1.37 3.28; H4 -0.04 -0.07 5.22; H5 -0.96 -0.99 3.16"}, "notes": ["SiH4* is bound differently on the clean face (Si to 2 Mo and 2 Si; H to 1 Mo (×2)), so the two faces' values are of unlike states."], "run_times": ["a search for a fragment's layers with the learned potential PET-MAD (104 atoms): 2,033 s on 16 vCPUs (AMD EPYC).", "anneals by molecular dynamics, and relaxations with a learned potential, and not DFT (84 atoms): 94 s on one shared H100.", "relaxations with a learned potential, and not DFT, 2 runs (84 to 89 atoms): 1 to 5 s each on one shared H100.", "rev-vdW-DF2 relaxation of a slab in our DFT code, 9 runs (84 to 89 atoms): 54 to 432 s each on 16 vCPUs (AMD EPYC, Intel Xeon).", "rev-vdW-DF2 single point on a slab in our DFT code, with a search for lower electronic states, 4 runs (84 to 89 atoms): 22 to 727 s each on 16 vCPUs (AMD EPYC, Intel Xeon).", "a search for a fragment's poses with the learned potential PET-MAD (89 atoms): 194 s on 16 vCPUs (AMD EPYC).", "r²SCAN+rVV10 single point on a slab in our DFT code, with a search for lower electronic states, 2 runs (84 to 89 atoms): 130 to 233 s each on 16 vCPUs (AMD EPYC, Intel Xeon).", "optB88-vdW single point on a slab in our DFT code, with a search for lower electronic states, 2 runs (84 to 89 atoms): 70 to 122 s each on 16 vCPUs (Intel Xeon).", "RPBE single point on a slab in our DFT code, with a search for lower electronic states, 2 runs (84 to 89 atoms): 40 to 61 s each on 16 vCPUs (AMD EPYC, Intel Xeon).", "rev-vdW-DF2 force constants of an adsorbate by finite differences in our DFT code (89 atoms): 386 s on 16 vCPUs (AMD EPYC)."]}